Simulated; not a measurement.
{"formula": "CsAgCl2", "space_group": "Cmcm", "property": "point defect", "of": {"defect": "interstitial Cl"}, "method": {"name": "r²SCAN+rVV10 supercell at one k-point, searched from several starting structures in PBEsol, corrected for its size, and set against HSE06's band edges", "program": "VASP 6.6.1, with our DFT code for the band edges and the permittivity, and pydefect 0.10.1 for the correction", "known_error": "This sort of defect wasn't checked systematically, but donors' levels deeper than 0.1 eV were 0.4 eV from measured ones on average, and anion vacancies' 0.6 eV, and localised holes were up to 0.8 eV too deep; formation energies were 0.5 eV off for Schottky and Frenkel pairs, nearly all in halides, and a like calculation of neutral oxygen vacancies was 0.8 eV off."}, "notes": ["Charges from +1 to −1 were calculated, in a supercell of 48 atoms whose images lie 11.2 Å apart. There, at one mean-value k-point, away from Γ, VASP relaxed ten defect structures with PBEsol, and then, with r²SCAN+rVV10, the best at each charge that the defect held. A relaxation stops, often at its first step in the second functional, once it is predicted to gain under 4 meV more in the first or 8 meV in the second, and that gain is counted. One that runs out of steps may have up to 50 meV left. The size correction (after Kumagai and Oba) uses a static permittivity of 6.0 to 9.3 by axis.", "Only its likeliest places were calculated, so a lower one may have been missed. Only the nearest neighbours are listed, so longer bonds may be left out. HSE06 often makes so wide a gap too narrow, by a few tenths of an eV or, in the widest, by over 2 eV, so levels may lie further from one edge or both than is given, and one just inside the true gap may be missed. The edges' error also passes into the formation energies of charged states, and of those with a shallow or localised carrier.", "The remaining notes are on the crystal's structure and ground state.", "r²SCAN+rVV10 puts Cu's and Ag's filled d levels too high, so such a compound's gap is typically 1 to 2 eV too narrow, and can close."], "caution": "Some of these results are doubtful; see the notes after them.", "values": {"host_band_gap_eV": 3.79, "stable_charges": [0, -1], "further_charges_may_be_stable": true, "transition_levels": [{"charges": "0/-1", "above_valence_band_eV": 1.72, "below_conduction_band_eV": 2.07, "kind": "hole localised at the defect"}], "formation_energy_with_fermi_level_at_valence_band_top_eV": {"0": 1.04, "-1": 2.77}, "formation_energy_with_fermi_level_in_mid_gap_eV": 0.87, "growth_for_these_energies": {"favours_the_defect": "most", "chemical_potentials_from_elements_at_0_K_eV": {"Cl": -1.2}, "in_equilibrium_with": ["Cl₂ gas at 1000 K and 1 bar"]}, "opposite_growth": {"chemical_potentials_from_elements_at_0_K_eV": {"Cl": -1.39}, "in_equilibrium_with": ["elemental Ag", "solid CsCl from the Materials Project"], "adds_to_formation_energy_eV": 0.19}, "unpaired_electrons": {"0": 1, "-1": 0}, "capture_of_a_carrier": {"charge_before": 0, "captures": "electron", "zero_phonon_line_eV": 2.07, "relaxation_energy_eV": 0.84, "mean_phonon_energy_meV": 25, "huang_rhys_factor": 33.7, "classical_barrier_to_nonradiative_capture_eV": 0.44, "emission_peak_if_radiative_eV": 1.22, "emission_width_at_300_K_eV": 0.51}}, "structure": {"cell": {"a": 4.348, "b": 19.109, "c": 5.576}, "sites": [["Cs", "4c", 0, 0.0838, 0.25], ["Ag", "4c", 0, 0.3007, 0.25], ["Cl", "4c", 0, 0.4325, 0.25], ["Cl", "4c", 0, 0.724, 0.25]], "relaxed_in": "r²SCAN+rVV10", "starting_structure": "a measured one from the Crystallography Open Database"}, "ground_state": {"method": "r²SCAN+rVV10", "program": "our DFT code", "energy_above_hull_meV_per_atom": 0, "magnetic_order": "none"}, "notes_on_the_results": {"notes": ["Aligned by the mean electrostatic potential, HSE06's valence-band top lies 0.69 eV below r²SCAN+rVV10's, and its conduction-band bottom 0.35 eV above r²SCAN+rVV10's, whose gap is 2.76 eV with the supercell's settings. Unless it is said below, a deep level stays put while those edges move, so its depth changes by that edge's shift.", "At the level (0/−1) the hole is localised on a single Ag (one with 6 Cl neighbours). Its energy is taken from the orbital that it empties, in the distorted cell with that orbital filled, since r²SCAN would spread it out, and moves with the valence-band top from r²SCAN to HSE06. It isn't known whether the defect can turn positive, since no starting structure put a second hole into the first one's distortion.", "At a charge of −1, it has 2 Ag at 2.59 Å, 3 Cs at 3.14 to 3.59 Å and 2 Cl at 3.15 Å, and 2 Cl atoms have moved 0.7 to 0.8 Å away from it. At a charge of 0 the defect has the localised hole. 51% of its orbital is on one Ag, with 37% in all on three Cl nearby. The Ag's 6 bonds to Cl, of 2.59 to 2.88 Å, change by between −0.29 and +0.04 Å. The Ag moves 0.21 Å relative to those neighbours.", "From its element at 0 K, whatever else that would form, it costs 1.20 eV less.", "At a charge of 0 the defect can capture an electron from the conduction-band bottom, which frees 2.07 eV. The atoms then move, by 7.8 amu^½ Å in mass-weighted distance, and give 0.84 eV to phonons, so the emission peaks at 1.22 eV. Of that relaxation, 0.30 eV is the correction for the cell's size, mostly for the ions' polarisation beyond it. The motion and its forces are only those within the cell. By the forces that set off that motion, the phonons' mean energy is 25 meV, and so the Huang–Rhys factor is 34. That makes the band 0.34 eV wide at half its height in the cold, and 0.51 eV at 300 K. The two states' parabolas cross 0.44 eV up, which is the classical barrier to capture without light. Any error in HSE06's gap passes into these energies. Stiff modes rule the phonons' mean energy, so the Huang–Rhys factor is a lower bound. In our tests in GaN, this method's emission peaks were 0.15 to 0.9 eV too low.", "These further numbers aren't settled. A state at a charge of +1 isn't counted, since this method can't put a further, loosely held hole on the same footing as the trapped first one. If it is counted, then by r²SCAN+rVV10's own states, at +1, 0 and −1, without the trapped one, (+1/0) lies 0.37 eV above the valence-band top.", "By this method a hole also traps itself in the perfect crystal, by 0.44 eV, so no more than the rest of its depth binds it to the defect.", "Cl₂ is taken as no richer than at 1000 K and 1 bar, and all else is at 0 K. With the Fermi level less than 1.02 eV below the conduction-band bottom its energy is below zero, so it would form until it had pushed the Fermi level back."]}, "run_times": {"this_property": ["Our DFT code, r²SCAN single point, 2 runs (8 atoms): 7 s (40 k-points) and 11 s (160 k-points) on 4 vCPUs (AMD EPYC).", "Our DFT code, r²SCAN single point with band energies, 4 runs (8 atoms, 40 k-points): from 6 s (bands at 10 k-points) to 14 s (bands at 76 k-points) on 4 vCPUs (AMD EPYC), summing to 37 s.", "Our DFT code, HSE06 single point with band energies (8 atoms, 48 k-points, bands at 1 k-point): 39 s on 16 vCPUs (Intel Xeon).", "Our DFT code, r²SCAN single point with band energies (8 atoms, 100 k-points, bands at 4 k-points): 12 s on 4 vCPUs (Intel Xeon).", "Our DFT code, r²SCAN DFPT Γ-point phonons, permittivity and Born charges with their ground state (8 atoms, 40 k-points, further k-points of its own for the field's response): 38 s on 16 vCPUs (Intel Xeon).", "pydefect, finite-size charge corrections, 17 runs: 1 to 3 s each on 4 vCPUs (AMD EPYC), summing to 42 s.", "Its runs, timed or not, include those on the perfect crystal, and any on an element, but not those behind its hull of competing phases."]}}